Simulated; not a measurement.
{"what": "The least recoil energy that knocks Cl off a surface, as in sputtering and in the ion step of plasma atomic layer etching", "surface": "GaN(0001), with three Cl for every four top Ga atoms", "kick": "It's given to the Cl atom, along the outward normal.", "series": "Other records change the material, its ending, the modifier, its coverage, the kicked atoms or the angle.", "method": "Born–Oppenheimer molecular dynamics in plane-wave PAW DFT, with r²SCAN in VASP, a cutoff of 400 eV and no dipole correction. It has Γ alone, Gaussian smearing of 0.08 eV, whose free energy it follows, and the PAW files Cl, Ga_d, H and N.", "search": "The kicked atoms are given one common velocity, and the rest start still, at 0 K. Velocity Verlet moves them on VASP's forces, with no thermostat and a time step that keeps each move under about 0.1 Å. As bonds stretch, the electrons are solved again from spin-polarised starts, and a lower state is taken. A trial near the threshold then goes back to about where that state became the lower. The energy that it still gains is added to the outward motion of the kicked atoms and their ligands. A trial ends once the leading atom has turned back, or has come clear, with whatever it carries, by 2.5 Å more than the covalent radii's sum and at least 4 Å, or by 0.8 Å less once it's over the whole slab and pulled by under 0.2 eV/Å. One that does neither in 1.6 ps or 700 steps, or that nears the slab's next image, counts as not leaving. One that is clear counts as leaving if it has energy to spare. That is its kinetic energy along the normal, less the binding that remains and the numerical drift of the total energy, of which a hot molecule, or one with atoms that weren't kicked, is charged only its rise's share. The binding comes from the slab and the fragment calculated apart, each neutral and as it stands. Kicks are tried until one that takes it off and one that doesn't lie within 6%. That assumes that a stronger kick never does less, which can fail where the atom runs into others or can take them with it. Where that seemed likely, a weaker kick was tried too.", "limits": "This is one site and one direction, and counts only the first flight. What leaves is taken to be neutral, and the electrons stay in their lowest state that was found. Their total spin is free to change, which a real flight may be too quick for, and would then cost more. There are no vibrations, which would spread the threshold, and no spin–orbit coupling, which would lower it for a heavy open-shell atom. It isn't the ion energy at which sputtering begins, since an ion passes on only part of its energy, and that has to be turned outwards.", "check_against_measurements": "Three thresholds in r²SCAN were checked against electron-beam damage. A threshold's largest part is the energy to free an atom, which was checked by 24 elements' cohesive energies, without zero-point or spin–orbit terms. In r²SCAN those are a mean of 0.36 eV (6%) off, and the differences between elements 0.51 eV (25%), of which 94% have the right sign. The three thresholds meet the marks that were set beforehand, and those differences miss theirs, of 20%. Neither check has a surface of this sort, so it's unchecked.", "slab": "Ga₄₈Cl₉H₉N₄₈, over 105 Å². The slab was cut from the bulk crystal, with 4 bilayers, and H on three in four of the back's N atoms, which fills its bands. The lowest 2 bilayers and those H are held. The best arrangements from annealing with the learned potential PET-MAD-S were at most 0.01 eV lower in DFT. The slab is undoped, so the field of the crystal's spontaneous polarisation isn't screened by carriers. In the pattern that was calculated for this cell, two Cl in three lean into uneven bridges. Its lattice is r²SCAN+rVV10's, from our DFT code. Its free atoms were relaxed in r²SCAN in VASP, to a largest force of 0.04 eV/Å.", "threshold_in_r²SCAN": {"eV": 4.47, "between_eV": [4.4, 4.642], "found": "where the spare energy vanishes, by interpolation", "the_Cl_leaves_just_above_it_as": "Cl", "ratio_to_the_frozen_removal_energy": 1.05}, "the_kicked_atoms": {"about": "In r²SCAN, before the kick. Bonds are judged by distance, up to 1.25 times the covalent radii's sum, but none is counted between a compound's cations, and only one for an H on a non-metal. Bader's charges scatter by about 0.1 e between like atoms.", "kicked_mass_Da": 35.5, "depth_of_the_Cl_under_the_highest_atom_Å": 0.0, "bonds_to_the_rest_Å": {"Cl–Ga": [2.18]}, "Bader_charges_e": {"the_kicked_Cl": -0.6, "mean_of_the_atoms_that_hold_it": {"Ga": 1.6}}, "the_slab's_gap_on_these_k_points_eV": 2.65}, "frozen_removal_energy": {"about": "The energy to take the kicked atoms far away with every atom frozen, theirs and the slab's, as single points on the r²SCAN structure. The slab and the free atoms are each neutral, and each the lowest that a few starting spins led to. The other methods start from r²SCAN's electronic states, and only rVV10 has long-range dispersion. Nothing relaxes, so it's more than a desorption energy.", "eV": {"r²SCAN": 4.27, "r²SCAN+rVV10": 4.44, "PBEsol": 4.36, "RPBE": 3.72, "HSE06": 4.24}, "the_methods": "agree that it costs energy", "spread_eV": 0.72, "spread_%_of_r²SCAN's": 16.8, "moments_in_r²SCAN_μB": {"free Cl": 1, "the slab that is left": 1.0}}, "trials_in_r²SCAN": [{"kick_eV": 4.4, "outcome": "Cl comes clear, but would fall back", "after_fs": 110, "steps_calculated": 43, "highest_rise_Å": 3.02, "kinetic_energy_along_the_normal_eV": 0.54, "binding_that_remains_eV": 0.56, "spare_eV": -0.08, "gained_by_changes_of_spin_state_eV": 0.04, "drift_of_the_total_energy_%_of_the_kick": 1.3}, {"kick_eV": 4.642, "outcome": "Cl leaves", "after_fs": 95, "steps_calculated": 38, "highest_rise_Å": 2.93, "kinetic_energy_along_the_normal_eV": 0.81, "binding_that_remains_eV": 0.54, "spare_eV": 0.21, "gained_by_changes_of_spin_state_eV": 0.04, "drift_of_the_total_energy_%_of_the_kick": 1.2}, {"kick_eV": 6.274, "outcome": "Cl leaves", "after_fs": 64, "steps_calculated": 32, "highest_rise_Å": 2.84, "kinetic_energy_along_the_normal_eV": 2.48, "binding_that_remains_eV": 0.58, "spare_eV": 1.86, "gained_by_changes_of_spin_state_eV": 0.02, "drift_of_the_total_energy_%_of_the_kick": 0.8}], "the_slowest_flight_that_left": {"about": "In r²SCAN, after the kick of 4.642 eV. The rise, the kinetic energy and the pull are along the normal, for the centre of mass of the kicked atoms with any ligands that hung on them, less any that have broken away. Their moment is that within the PAW spheres, which hold only part of it.", "columns": ["fs", "rise_Å", "kinetic_energy_eV", "the_cell's_potential_energy_eV", "pull_back_eV_per_Å", "moment_μB"], "rows": [[10.46, 0.51, 3.78, 0.85, 2.4, 0.0], [23.32, 1.04, 2.59, 1.99, 1.98, 0.0], [38.99, 1.57, 1.71, 2.88, 1.36, 0.0], [55.83, 2.03, 1.17, 3.44, 0.94, 0.0], [75.48, 2.5, 0.94, 3.66, 0.39, 0.39]], "hardest_pull_eV_per_Å": 2.4, "at_a_rise_of_Å": 0.59, "as_Cl_comes_clear": {"angle_from_the_normal_deg": 3, "kinetic_energy_of_its_sideways_motion_eV": 0.0, "kinetic_energy_of_the_slab_eV": 0.11, "largest_move_of_an_atom_of_the_slab_Å": 0.16}}, "least_energy_of_a_particle_that_could_give_the_kick": {"about": "By the kinematics of one elastic head-on collision, from the r²SCAN threshold. They hold only for one direct hit from behind the atom, as by an electron that has crossed a thin foil, and aren't thresholds for a plasma's ions.", "an_ion_eV": {"He": 12.3, "Ne": 4.83, "Ar": 4.48, "Kr": 5.35, "Xe": 6.67}, "an_electron_keV": 67.7}, "tests_of_the_method": {"The frozen removal energy in r²SCAN on a shifted 2×2 mesh": {"eV": 4.41, "difference_eV": 0.15, "difference_%": 3.4}}, "structure": {"about": "In Å, with atoms counted from 0.", "cell": [[11.006, 0.0, 0.0], [-5.503, 9.531, 0.0], [0.0, 0.0, 25.5]], "symbols": ["N", "N", "N", "N", "N", "N", "N", "N", "N", "N", "N", "N", "Ga", "Ga", "Ga", "Ga", "Ga", "Ga", "Ga", "Ga", "Ga", "Ga", "Ga", "Ga", "N", "N", "N", "N", "N", "N", "N", "N", "N", "N", "N", "N", "Ga", "Ga", "Ga", "Ga", "Ga", "Ga", "Ga", "Ga", "Ga", "Ga", "Ga", "Ga", "N", "N", "N", "N", "N", "N", "N", "N", "N", "N", "N", "N", "Ga", "Ga", "Ga", "Ga", "Ga", "Ga", "Ga", "Ga", "Ga", "Ga", "Ga", "Ga", "N", "N", "N", "N", "N", "N", "N", "N", "N", "N", "N", "N", "Ga", "Ga", "Ga", "Ga", "Ga", "Ga", "Ga", "Ga", "Ga", "Ga", "Ga", "Ga", "H", "H", "H", "H", "H", "H", "H", "H", "H", "Cl", "Cl", "Cl", "Cl", "Cl", "Cl", "Cl", "Cl", "Cl"], "positions": [[-0.917, 4.766, 2.954], [-0.921, 7.943, 3.02], [-3.667, 9.528, 3.02], [1.836, 3.18, 3.02], [1.836, 6.351, 3.02], [4.586, 1.588, 2.954], [4.582, 4.766, 3.02], [4.586, 7.943, 2.954], [7.339, 0.003, 3.02], [7.339, 3.174, 3.02], [-3.667, 6.357, 3.02], [10.085, 1.588, 3.02], [-1.795, 6.286, 3.603], [3.708, 0.068, 3.603], [0.917, 1.588, 3.639], [0.838, 4.766, 3.603], [0.917, 7.943, 3.639], [3.708, 3.109, 3.603], [3.708, 6.422, 3.603], [3.708, 9.463, 3.603], [6.341, 1.588, 3.603], [6.42, 4.766, 3.639], [6.341, 7.943, 3.603], [-1.795, 3.245, 3.603], [-1.834, 6.354, 5.56], [3.668, 0.0, 5.56], [0.917, 1.588, 5.56], [0.917, 4.766, 5.56], [0.917, 7.943, 5.56], [3.668, 3.177, 5.56], [3.668, 6.354, 5.56], [9.171, 0.0, 5.56], [6.42, 1.588, 5.56], [6.42, 4.766, 5.56], [-4.586, 7.943, 5.56], [-1.834, 3.177, 5.56], [-0.917, 4.766, 6.198], [-0.917, 7.943, 6.198], [1.834, 0.0, 6.198], [1.834, 3.177, 6.198], [1.834, 6.354, 6.198], [4.586, 1.588, 6.198], [4.586, 4.766, 6.198], [4.586, 7.943, 6.198], [7.337, 0.0, 6.198], [7.337, 3.177, 6.198], [-3.668, 6.354, 6.198], [-0.917, 1.588, 6.198], [-0.906, 4.761, 8.156], [-0.919, 7.911, 8.138], [1.844, 0.002, 8.154], [1.827, 3.185, 8.154], [1.863, 6.369, 8.138], [4.575, 1.582, 8.156], [4.592, 4.734, 8.159], [4.584, 7.955, 8.156], [7.31, 0.018, 8.138], [7.361, 3.2, 8.159], [7.305, 6.365, 8.159], [10.085, 1.579, 8.154], [-1.862, 6.328, 8.787], [-1.818, 9.502, 8.791], [0.917, 1.589, 8.795], [0.933, 4.795, 8.791], [0.917, 7.943, 8.764], [3.654, 3.156, 8.829], [3.705, 6.343, 8.786], [9.137, 0.0, 8.791], [6.41, 1.627, 8.787], [6.419, 4.766, 8.833], [6.408, 7.966, 8.83], [-1.809, 3.175, 8.83], [-1.901, 6.287, 10.726], [-1.79, 9.431, 10.747], [0.916, 1.589, 10.732], [0.98, 4.856, 10.747], [0.916, 7.944, 10.7], [3.621, 3.109, 10.817], [3.758, 6.331, 10.725], [9.06, 0.012, 10.747], [6.392, 1.68, 10.726], [6.418, 4.766, 10.797], [6.381, 8.017, 10.818], [-1.753, 3.172, 10.818], [-0.836, 4.794, 11.449], [-0.894, 7.822, 11.356], [1.873, 0.048, 11.426], [1.772, 3.189, 11.425], [1.925, 6.437, 11.355], [4.566, 1.503, 11.449], [4.584, 4.711, 11.437], [4.518, 8.001, 11.449], [7.218, 0.041, 11.356], [7.383, 3.206, 11.438], [7.286, 6.381, 11.438], [10.109, 1.531, 11.426], [-0.906, 7.943, 2.0], [1.829, 0.01, 2.0], [1.829, 3.168, 2.0], [1.829, 6.364, 2.0], [4.597, 4.766, 2.0], [1.829, 9.522, 2.0], [7.332, 3.186, 2.0], [7.332, 6.345, 2.0], [-0.906, 1.588, 2.0], [-0.54, 6.61, 13.284], [2.756, 0.951, 13.331], [0.553, 3.503, 13.332], [2.805, 7.35, 13.283], [4.392, 4.319, 13.572], [5.994, 0.341, 13.285], [7.82, 3.236, 13.572], [7.047, 6.747, 13.572], [10.448, 0.322, 13.333]], "held_atoms": [0, 1, 2, 3, 4, 5, 6, 7, 8, 9, 10, 11, 12, 13, 14, 15, 16, 17, 18, 19, 20, 21, 22, 23, 24, 25, 26, 27, 28, 29, 30, 31, 32, 33, 34, 35, 36, 37, 38, 39, 40, 41, 42, 43, 44, 45, 46, 47, 96, 97, 98, 99, 100, 101, 102, 103, 104], "kicked_atoms": [109], "direction_of_the_kick": [0, 0, 1], "moves_of_over_0.2_Å_by_the_end_of_the_trial_at_4.642_eV": {"Cl 109": [-0.02, 0.08, 2.93]}}, "run_times": ["r²SCAN relaxation in VASP (114 atoms): 942 s on 32 vCPUs (AMD EPYC).", "single point in VASP (r²SCAN), 7 runs (113 to 114 atoms): 73 to 903 s each on 32 vCPUs (AMD EPYC, Intel Xeon).", "single points of a free atom or molecule in VASP, in several spin states (r²SCAN) (1 atoms): 31 s on 16 vCPUs (AMD EPYC).", "a leg of a r²SCAN trajectory in VASP, 4 runs (114 atoms): 2,262 to 4,807 s each on 32 vCPUs (AMD EPYC, Intel Xeon).", "single points in VASP (r²SCAN, r²SCAN+rVV10, PBEsol, RPBE), 2 runs (113 to 114 atoms): 321 to 352 s each on 32 vCPUs (AMD EPYC).", "single points of a free atom or molecule in VASP, in several spin states (r²SCAN, r²SCAN+rVV10, PBEsol, RPBE) (1 atoms): 41 s on 16 vCPUs (AMD EPYC).", "r²SCAN single point in VASP, with Bader's charges by critic2 (114 atoms): 135 s on 32 vCPUs (AMD EPYC).", "single points in VASP (r²SCAN, HSE06), 2 runs (113 to 114 atoms): 995 to 2,058 s each on 32 vCPUs (AMD EPYC, Intel Xeon).", "single points of a free atom or molecule in VASP, in several spin states (r²SCAN, HSE06) (1 atoms): 42 s on 16 vCPUs (Intel Xeon)."]}